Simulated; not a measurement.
{"formula": "Li2PaNpO6", "space_group": "R-3", "property": "relaxed structure and formation energy", "method": {"name": "r²SCAN", "program": "dft", "known_error": "On compounds of Pa to Cm in our tests, with or without rVV10, it missed over 50 measured formation enthalpies by 0.07 to 0.08 eV per atom and 147 volumes by 2.2% on average."}, "notes": ["A learned potential took the relaxation's first steps, and DFT finished it. No distortion of lower symmetry was looked for, except any that an order of spins or orbitals brings, so the crystal may be unstable against one.", "The values with spin–orbit coupling rest on a further run, with no atom moved and the spins started along c. All the others leave it out. With Pa to Cm we haven't tested the coupling's effect on the formation energy against measurement, and it can differ much between functionals and between programs.", "The hull is built from a list of measured and predicted phases of these elements, in the same method. Most of those were relaxed by a learned potential and then loosely by DFT, which in a few left the potential's cell as it was.", "In our tests the cohesive energies of Th to Cm missed by up to 1 eV per atom.", "The formation energy is relative to bcc Li, tetragonal Pa, α-Np and O₂ molecules.", "Our list of phases has no other structure of this formula, so none was compared.", "Few compounds of Pa have been made, so a missing competing phase is likelier than usual.", "A partly filled 5f shell has several states in r²SCAN, and a calculation can end in one that is up to 0.1 eV per atom above the lowest, with another gap and another ranking of the magnetic orders.", "The moments on neptunium are the spins alone, without the orbital moment, which opposes the spin and is usually as large or larger. The real moments on neptunium, and their order, may be quite different, or they may vanish.", "Protactinium and neptunium have no stable isotopes, so this crystal is radioactive.", "With spin–orbit coupling a gap in r²SCAN is usually too narrow, so it needn't be nearer the real one than the gap without.", "r²SCAN can choose the wrong magnetic order, or give one to a crystal that really has none."], "caution": "Some of these results are doubtful; see the notes after them.", "structure": {"cell": {"a": 5.399, "c": 15.35}, "sites": [["Li", "6c", 0, 0, 0.225], ["Pa", "3a", 0, 0, 0], ["Np", "3b", 0, 0, 0.5], ["O", "18f", 0.0032, 0.3555, 0.7534]], "relaxed_in": "r²SCAN", "before_relaxation": {"source": "a calculated one from the Alexandria database", "space_group": "R-3", "cell": {"a": 5.459, "c": 15.343}, "sites": [["Li", "6c", 0, 0, 0.2175], ["Pa", "3a", 0, 0, 0], ["Np", "3b", 0, 0, 0.5], ["O", "18f", 0.0061, 0.3615, 0.7548]]}}, "values": {"formation_energy_eV_per_atom": -3.165, "energy_above_hull_meV_per_atom": 68, "cohesive_energy_eV_per_atom": 6.26, "band_gap_eV": 1.0, "gap_is_direct": false, "least_direct_gap_eV": 1.03, "density_g_per_cm3": 7.43, "volume_Å3_per_atom": 12.92, "magnetic_order": "ferromagnetic", "kind_of_order_is_decided_in_this_method": false, "net_moment_μB_per_formula_unit": 2.0, "formation_energy_with_spin_orbit_eV_per_atom": -3.19, "band_gap_with_spin_orbit_eV": 0.77, "dimensions_of_bonding": 3, "is_polar": false, "nearest_neighbours_Å": {"Li–O": 1.94, "Np–O": 2.15, "Pa–O": 2.19}, "neighbours": {"Li": "6 O (3 at 1.94 and 3 at 2.74 Å) [LiO₆ octahedron, uneven bonds, angles 66 to 117°]", "Pa": "6 O at 2.19 Å [PaO₆ octahedron, angles 87 to 93°]", "Np": "6 O at 2.15 Å [NpO₆ octahedron]", "O": "2 Li at 1.94 and 2.74 Å, 1 Np at 2.15 Å and 1 Pa at 2.19 Å"}, "shortest_distances_of_other_pairs_Å": {"Li–Np": 3.24, "Li–Pa": 3.45, "Li–Li": 3.59}, "lowest_mixture_of_other_formulas": [{"formula": "LiPaO3", "space_group": "Cmcm", "share_of_atoms": 0.5, "formation_energy_eV_per_atom": -3.414, "structure_is_from": "our own calculations"}, {"formula": "Li2NpO4", "space_group": "Pnma", "share_of_atoms": 0.35, "formation_energy_eV_per_atom": -2.779, "structure_is_by_analogy": true}, {"formula": "NpO2", "space_group": "Fm-3m", "share_of_atoms": 0.15, "formation_energy_eV_per_atom": -3.689, "structure_is_from": "the Materials Project"}], "energy_above_that_mixture_meV_per_atom": 68}, "notes_on_the_results": {"notes": ["Through its 6 O, Li shares a face with 1 Pa, edges with 3 Li and 3 Np, and corners with 3 Pa. Through its 6 O, Pa shares faces with 2 Li, and corners with 6 Li and 6 Np. Through its 6 O, Np shares edges with 6 Li, and corners with 6 Pa.", "The magnetic order is undecided, since the lowest states are too close to rank with confidence.", "The gap depends on the order: in r²SCAN and on the same k-points, another state, with opposed spins and no net moment, has a gap that is 0.12 eV wider.", "The band gap is indirect, from Γ to the zone-boundary point k = (0, 0.5, 1). Both edges of the gap belong to the majority spin. The least direct gap within one spin lies at Γ. r²SCAN puts the filled 5f levels of neptunium too high and the empty ones too low, so the real gap may be much wider than r²SCAN's, as it was by 1.5 to 2 eV in our tests of three dioxides. Here k is in the reciprocal axes of the conventional cell.", "Spin–orbit coupling changes the gap by at most a third, and on average narrows the direct gaps by under a third of the least one, so the bands are taken not to be inverted by it.", "A run with spin–orbit coupling can settle in several states, so it was started both afresh and from the saved density of a run without the coupling. The start from the density gives the values with the coupling, since it ended 166 meV per Np atom below the fresh start, which had a gap of 0.19 eV. These starts can't rule out a still lower state. Each run that read the density was on the DFT code, and its time includes a repeat of the run that saved it."]}, "run_times": {"relaxation_and_ground_state": ["The learned potential PET-OMat, first guess at the structure, which DFT may not use (10 atoms): 12 s on 4 vCPUs (Intel Xeon).", "r²SCAN single point, 7 runs: from 10 s (10 atoms, 81 k-points, light settings) to 35 s (10 atoms, 81 k-points, spin-polarised) on 4 vCPUs (Intel Xeon), summing to 2.6 min.", "r²SCAN single point, 9 runs (spin-polarised): from 16 s (10 atoms, 81 k-points) to 66 s (20 atoms, 200 k-points) on 16 vCPUs, summing to 4.8 min.", "r²SCAN relaxation (10 atoms, 196 k-points, spin-polarised, 9 steps): 27 s on 16 vCPUs (AMD EPYC).", "r²SCAN single point with band energies, 2 runs (10 atoms, 400 k-points, spin-polarised): 13 s (bands at 173 k-points) and 27 s (bands at 10 k-points) on 16 vCPUs.", "r²SCAN single point with band energies (10 atoms, 98 k-points, bands at 14 k-points, spin-polarised): 32 s on 4 vCPUs (Intel Xeon).", "r²SCAN+SOC single point with band energies, 2 runs (10 atoms, 98 k-points): 41 s (bands at 14 k-points) and 76 s (with a search for the band edges over many further k-points) on 16 vCPUs (AMD EPYC).", "r²SCAN+SOC single point with band energies, 2 runs (10 atoms, 98 k-points): 1.7 min (bands at 14 k-points) and 5.8 min (with a search for the band edges over many further k-points) on 4 vCPUs (Intel Xeon).", "Together these used 2.8 vCPU-hours."]}}